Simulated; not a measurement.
{"formula": "NH4Ni(HCO2)Cl2", "space_group": "C2/c", "property": "relaxed structure and formation energy", "method": {"name": "r²SCAN+U+rVV10 (U = 2.4 eV on Ni)", "program": "dft", "known_error": "On molecular and organic crystals with hydrogen in our tests, none with a Hubbard U, it put 14 formation energies 0.1 eV per atom below their measured enthalpies, and made volumes 5% too small, on average. Its competing phases and elements may have used any of our builds. Put on one zero, their energies agreed within 0.13 meV per atom in nine of ten, but about one magnetic run in fifty ended in another state."}, "notes": ["A learned potential took the relaxation's first steps, and DFT finished it. No distortion of lower symmetry was looked for, except any that an order of spins or orbitals brings, so the crystal may be unstable against one.", "The hull is built from a list of measured and predicted phases of these elements, in the same method. Most of those were relaxed by a learned potential and then loosely by DFT, which in a few left the potential's cell as it was.", "The energies of the metals with a U, and of O₂, F₂ and Cl₂, each have a shift that is fitted to measured formation enthalpies.", "The formation energy leaves out zero-point energy, which matters with so much hydrogen, and in our tests those of compounds rich in N–H bonds lay 0.06 to 0.19 eV per atom below their measured enthalpies.", "An organic compound can lie far above the hull and still keep, since its bonds change only over high barriers.", "A label such as H1 counts that element's sites, in the structure's order.", "Our list of phases has no other structure of this formula, so none was compared.", "In our tests on oxides of divalent Mn or Ni, the gap in r²SCAN with a U was mostly too narrow, by up to 1.8 eV.", "r²SCAN+U+rVV10 can choose the wrong magnetic order, or give one to a crystal that really has none."], "caution": "Some of these results are doubtful; see the notes after them.", "structure": {"cell": {"a": 7.483, "b": 11.311, "c": 6.734, "beta": 107.79}, "sites": [["N", "4e", 0, 0.3217, 0.25], ["H", "4e", 0, 0.6798, 0.25], ["H", "8f", 0.0171, 0.2688, 0.3805], ["H", "8f", 0.1139, 0.3756, 0.269], ["Ni", "4a", 0, 0, 0], ["C", "4e", 0, 0.7769, 0.25], ["O", "8f", 0.0099, 0.1736, 0.5863], ["Cl", "8f", 0.2328, 0.0431, 0.3285]], "relaxed_in": "r²SCAN+U+rVV10 (U = 2.4 eV on Ni)", "before_relaxation": {"source": "a calculated one from the Materials Project", "space_group": "C2/c", "cell": {"a": 7.889, "b": 11.381, "c": 6.772, "beta": 103.58}, "sites": [["N", "4e", 0, 0.3264, 0.25], ["H", "4e", 0, 0.6771, 0.25], ["H", "8f", 0.0104, 0.2728, 0.3785], ["H", "8f", 0.1079, 0.3802, 0.2655], ["Ni", "4a", 0, 0, 0], ["C", "4e", 0, 0.7741, 0.25], ["O", "8f", 0.0034, 0.1765, 0.5825], ["Cl", "8f", 0.2209, 0.0411, 0.3109]]}}, "values": {"formation_energy_eV_per_atom": -0.874, "energy_above_hull_meV_per_atom": 50, "band_gap_eV": 3.2, "gap_is_direct": false, "least_direct_gap_eV": 4.13, "density_g_per_cm3": 2.36, "volume_Å3_per_atom": 11.31, "magnetic_order": "ferromagnetic", "kind_of_order_is_decided_in_this_method": false, "net_moment_μB_per_formula_unit": 2.0, "dimensions_of_bonding": 1, "is_polar": false, "nearest_neighbours_Å": {"N–H": 1.02, "H–C": 1.1, "C–O": 1.26, "Ni–O": 2.04, "H–Cl": 2.41}, "neighbours": {"N": "4 H (2 at 1.02 and 2 at 1.04 Å)", "H1": "1 C at 1.10 Å", "H2": "1 N at 1.04 Å, facing 1 O at 1.77 Å (N–H···O 171°)", "H3": "1 N at 1.02 Å, facing 1 Cl at 2.41 Å (N–H···Cl 152°)", "Ni": "2 O at 2.04 Å (180° apart) and 4 Cl (2 at 2.41 and 2 at 2.42 Å) [NiO₂Cl₄ octahedron, angles 87 to 93°]", "C": "1 H at 1.10 Å and 2 O at 1.26 Å (O–C–O 127°)", "O": "1 C at 1.26 Å and 1 Ni at 2.04 Å (C–O–Ni 132°)", "Cl": "1 H at 2.41 Å (bonded to another atom) and 2 Ni at 2.41 and 2.42 Å (Ni–Cl–Ni 88°)"}, "shortest_distances_of_other_pairs_Å": {"Ni–Ni": 3.37}, "lowest_mixture_of_other_formulas": [{"formula": "NH4Cl", "space_group": "P-43m", "share_of_atoms": 0.5, "formation_energy_eV_per_atom": -0.687, "structure_is_from": "the Materials Project"}, {"formula": "NiCO3", "space_group": "R-3c", "share_of_atoms": 0.208, "formation_energy_eV_per_atom": -1.495, "structure_is_from": "the Materials Project"}, {"formula": "NiCl2·4H2O", "space_group": "P2_1/c", "share_of_atoms": 0.156, "formation_energy_eV_per_atom": -1.097, "structure_is_from": "the Materials Project"}, {"formula": "NiCl2", "space_group": "R-3m", "share_of_atoms": 0.094, "formation_energy_eV_per_atom": -1.039, "structure_is_from": "the Materials Project"}, {"formula": "C", "share_of_atoms": 0.042}], "energy_above_that_mixture_meV_per_atom": 50}, "notes_on_the_results": {"notes": ["Another state ties with parallel spins, which are shown by convention.", "Through its 2 O and 4 Cl, Ni shares edges with 2 Ni. That count leaves out N and C.", "The strongest bonds, judged by their lengths, form chains and separate NH₄ groups, and the shortest contact between those is H–O at 1.77 Å. Between atoms other than H it is N–O at 2.80 Å.", "The formation energy is relative to N₂ molecules, H₂ molecules, Ni's fitted energy, graphite, O₂'s fitted energy and Cl₂'s fitted energy.", "The magnetic order is undecided, since the lowest states are too close to rank with confidence.", "The gap depends on the order: in r²SCAN+U+rVV10 and on the same k-points, another state, with opposed spins and no net moment, has a gap that is 0.24 eV wider.", "Occupations of the d shells' natural orbitals, out of 1 for each spin, with U = 2.4 eV on Ni: Ni, majority 1.00 × 5 and minority 1.00 × 2, 0.99, 0.17, 0.15.", "The band gap runs from the top of the valence bands at the zone-boundary point k = (0, 1, 0) in the majority spin to the bottom of the conduction bands at a point near k = (0.61, 0.08, −0.4) in the other. The least direct gap within one spin lies at a point near k = (0.69, 0, −0.43). Here k is in the reciprocal axes of the conventional cell."]}, "run_times": {"relaxation_and_ground_state": ["The learned potential PET-OMat, first guess at the structure, which DFT may not use (24 atoms): 16 s on 4 vCPUs (AMD EPYC).", "r²SCAN+U+rVV10 single point, 16 runs (spin-polarised): from 7 s (24 atoms, 36 k-points, light settings) to 24 s (48 atoms, 48 k-points, light settings) on 16 vCPUs (AMD EPYC), summing to 3.4 min.", "r²SCAN+U+rVV10 single point (24 atoms, 36 k-points, light settings): 8 s on 4 vCPUs (AMD EPYC).", "r²SCAN+U+rVV10 relaxation, 7 runs (spin-polarised): from 11 s (24 atoms, 36 k-points, 2 steps) to 52 s (48 atoms, 20 k-points, 10 steps) on 16 vCPUs (AMD EPYC), summing to 3.5 min.", "r²SCAN+U+rVV10 single point with band energies, 2 runs (24 atoms, 160 k-points, spin-polarised): 19 s (bands at 44 k-points) and 22 s (bands at 66 k-points) on 16 vCPUs (AMD EPYC).", "Together these used 2.0 vCPU-hours."]}}